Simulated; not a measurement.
{"formula": "Cu4SnP10", "space_group": "R3m", "property": "large polarons", "method": {"name": "r²SCAN, by Fröhlich's model and Feynman's solution of it, from the band masses, the Born charges and the vibrations at Γ", "program": "dft", "known_error": "In our tests on six simple semiconductors and halides, the electrons' coupling lay within 20% of the value that follows from measurements in five (listed by Devreese, arXiv:cond-mat/0004497) and was half of it in CuCl (whose measured phonon we took from memory), and holes, edges of d or f bands and compounds of Pb, Bi or Po weren't tested."}, "notes": ["Spin–orbit coupling is left out. Where an edge is made of the levels of Sn, other than s levels, it can change that carrier's mass severalfold, and the other values change with the mass.", "Masses are in electron masses, at the polar phonons' energy from each band edge, and α is the Fröhlich coupling. The model leaves out short-range forces, which can trap a carrier whatever its α.", "Here k is in the reciprocal vectors of the cell that is given."], "caution": "Some of these results are doubtful; see the notes after them.", "values": {"electron_frohlich_coupling": 0.112, "electron_polaron_binding_meV": 1.4, "electron_polaron_mass_m_e": 0.21, "hole_frohlich_coupling": 0.157, "hole_polaron_binding_meV": 2.0, "hole_polaron_mass_m_e": 0.42, "mean_longitudinal_polar_phonon_meV": 13}, "structure": {"cell": {"a": 7.276, "c": 17.762}, "sites": [["Cu", "3a", 0, 0, 0], ["Cu", "9b", 0.1632, 0.8368, 0.2067], ["Sn", "3a", 0, 0, 0.4279], ["P", "3a", 0, 0, 0.873], ["P", "9b", 0.1631, 0.8369, 0.832], ["P", "9b", 0.1647, 0.8353, 0.7092], ["P", "9b", 0.1713, 0.8287, 0.3326]], "relaxed_in": "r²SCAN", "starting_structure": "a calculated one from the Materials Project"}, "ground_state": {"method": "r²SCAN", "program": "dft", "energy_above_hull_meV_per_atom": 0, "magnetic_order": "none"}, "notes_on_the_results": {"notes": ["ε∞ is 14.31 and ε₀ is 16.0, and 1/ε∞ − 1/ε₀, as a mean over directions, is 0.00730. The longitudinal polar modes that screen most lie between 9 and 33 meV. One mean stands for them only roughly.", "Electrons, at the zone-boundary point k = (0, 0, 1.5): the conductivity mass is 0.21, and α uses ⟨√m⟩² = 0.21. Summed over the polar modes, α is 0.11, and with a mean phonon of 13 meV the length √(ħ/2mω) is 38.0 Å. The polaron is bound by 1.4 meV, and its mass is 0.21. Another valley at the zone-boundary point k = (0, 0.5, 1), 0.12 eV further from the gap, is left out.", "Holes, at Γ: the conductivity mass is 0.41, and α uses ⟨√m⟩² = 0.40. Summed over the polar modes, α is 0.16, and with a mean phonon of 13 meV the length √(ħ/2mω) is 27.2 Å. The polaron is bound by 2.0 meV, and its mass is 0.42. With the band's anisotropy, the coupling is taken to add to the polaron's mass as α = 0.17 would in a round band.", "With so narrow a calculated gap, ε∞ and a light band's mass can be far off, and the polarons' values with them.", "The remaining notes are on the crystal's structure and ground state.", "At its size, the gap in r²SCAN is typically 20 to 40% too narrow, by our tests, and can be under half the real one."]}, "run_times": {"this_property": ["r²SCAN DFPT Γ-point phonons, permittivity and Born charges with their ground state (15 atoms, 108 k-points, 6×6×6 k-mesh for the density and further k-points of its own for the field's response): 2.6 min on 16 vCPUs (AMD EPYC).", "r²SCAN single point with band energies, 2 runs (15 atoms, 108 k-points, bands at 56 k-points): 12 to 20 s each on 16 vCPUs (AMD EPYC).", "r²SCAN single point with band energies, 4 runs (15 atoms, 108 k-points): from 14 s (bands at 6 k-points) to 27 s (bands at 38 k-points) on 4 vCPUs (AMD EPYC), summing to 77 s.", "Together these used 55 vCPU-minutes."]}}